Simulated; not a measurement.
{"formula": "Sn3TeSe8", "space_group": "R-3m", "property": "dielectric response", "method": {"name": "r²SCAN perturbation theory for the field, and r²SCAN+rVV10 finite displacements for the vibrations, at 0 K", "program": "dft", "known_error": "In our tests against measurements, in r²SCAN, electronic permittivities were typically 5% off (81 crystals)."}, "notes": ["HSE06, or a U, can also open a gap in a crystal that is really a metal, and an insulator's response then doesn't apply to it.", "The remaining notes are on the crystal's structure and ground state.", "The ground state's two gaps alone don't show whether spin–orbit coupling has inverted the bands."], "caution": "The crystal's structure or ground state is in some doubt; see the notes after the results.", "values": {"static_permittivity": null, "electronic_permittivity": null, "ionic_permittivity": null, "refractive_index": null, "principal_refractive_indices": null, "birefringence": null, "reflectance_below_the_gap": null, "electronic_polarisability_Å3_per_formula_unit": null, "static_permittivity_tensor": null, "electronic_permittivity_tensor": null, "born_charges_e": null, "infrared_active_frequencies_cm-1": null, "permittivity_that_each_adds": null, "other_optical_frequencies_cm-1": null, "highest_polar_longitudinal_frequency_cm-1": null}, "structure": {"cell": {"a": 7.705, "c": 18.905}, "sites": [["Sn", "9d", 0.5, 0, 0.5], ["Te", "3b", 0, 0, 0.5], ["Se", "6c", 0, 0, 0.2492], ["Se", "18h", 0.1618, 0.8382, 0.0815]], "relaxed_in": "r²SCAN+rVV10", "starting_structure": "a calculated one from the Alexandria database"}, "ground_state": {"method": "r²SCAN+rVV10", "program": "dft", "energy_above_hull_meV_per_atom": 14, "magnetic_order": "none"}, "notes_on_the_results": {"notes": ["No permittivity is given. In r²SCAN+rVV10 the crystal has no gap, so it screens a steady field completely.", "The crystal has no gap in r²SCAN+rVV10, and a separate run found one of 0.30 eV in HSE06. Band gap in HSE06, with spin–orbit coupling: 0.30 eV, against 0.30 eV without it. With it the least direct gap is 1.08 eV.", "The remaining notes are on the crystal's structure and ground state.", "The crystal's relaxation began in space group C2/m with 12 atoms in the primitive cell, and ended within 0.03 Å of the higher symmetry of space group R-3m.", "The ground state's bands, in r²SCAN+rVV10, touch or overlap only slightly, and that functional can close a real gap."]}}